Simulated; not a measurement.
{"formula": "Ag3Hf2F14", "space_group": "P-1", "property": "relaxed structure and formation energy", "method": {"name": "r²SCAN", "program": "dft", "known_error": "On oxides and halides in our tests, it missed measured formation enthalpies by 0.07 eV per atom and volumes by 1% on average. Its competing phases and elements may have used any of our builds. Put on one zero, their energies agreed within 0.13 meV per atom in nine of ten, but about one magnetic run in fifty ended in another state."}, "notes": ["A learned potential took the relaxation's first steps, and DFT finished it. No distortion of lower symmetry was looked for, except any that an order of spins or orbitals brings, so the crystal may be unstable against one.", "The values with spin–orbit coupling rest on a further run, with no atom moved and the spins started along c. All the others leave it out.", "The hull is built from a list of measured and predicted phases of these elements, in the same method. Most of those were relaxed by a learned potential and then loosely by DFT, which in a few left the potential's cell as it was.", "In our tests the cohesive energies of 22 transition metals missed by 0.4 eV per atom on average, and a compound carries its elements' errors in proportion.", "A label such as Ag1 counts that element's sites, in the structure's order.", "The formation energy is relative to fcc Ag, hcp Hf and F₂ molecules.", "Its gap is called direct or indirect in the zone of the magnetic cell, which is twice as large as the crystal's primitive cell and folds its bands.", "r²SCAN can choose the wrong magnetic order, or give one to a crystal that really has none."], "caution": "Some of these results are doubtful; see the notes after them.", "structure": {"cell": {"a": 5.635, "b": 5.688, "c": 9.214, "alpha": 87.82, "beta": 88.52, "gamma": 71.94}, "sites": [["Ag", "1a", 0, 0, 0], ["Ag", "2i", 0.1835, 0.1924, 0.6077], ["Hf", "2i", 0.4052, 0.4063, 0.2138], ["F", "1b", 0, 0, 0.5], ["F", "1e", 0.5, 0.5, 0], ["F", "2i", 0.157, 0.2852, 0.1264], ["F", "2i", 0.1591, 0.5097, 0.3899], ["F", "2i", 0.1722, 0.7639, 0.1728], ["F", "2i", 0.31, 0.8965, 0.8573], ["F", "2i", 0.3582, 0.4214, 0.712], ["F", "2i", 0.4966, 0.8599, 0.6184]], "relaxed_in": "r²SCAN", "before_relaxation": {"source": "a measured one from the Crystallography Open Database", "space_group": "C2/m", "cell": {"a": 9.249, "b": 6.686, "c": 9.073, "beta": 90.3}, "sites": [["Ag", "2a", 0, 0, 0], ["Ag", "4i", 0.1892, 0, 0.3975], ["Hf", "4i", 0.4073, 0, 0.7843], ["F", "2b", 0, 0.5, 0], ["F", "2c", 0, 0, 0.5], ["F", "4i", 0.2238, 0, 0.8807], ["F", "4i", 0.3902, 0, 0.2956], ["F", "8j", 0.0628, 0.2047, 0.1598], ["F", "8j", 0.1738, 0.3205, 0.3857]]}}, "values": {"formation_energy_eV_per_atom": -2.749, "energy_above_hull_meV_per_atom": 25, "cohesive_energy_eV_per_atom": 4.52, "band_gap_eV": 1.0, "gap_is_direct": false, "least_direct_gap_eV": 1.05, "density_g_per_cm3": 5.6, "volume_Å3_per_atom": 14.77, "magnetic_order": "antiferromagnetic", "kind_of_order_is_decided_in_this_method": true, "net_moment_μB_per_formula_unit": 0.0, "formation_energy_with_spin_orbit_eV_per_atom": -2.749, "band_gap_with_spin_orbit_eV": 0.98, "dimensions_of_bonding": 3, "is_polar": false, "nearest_neighbours_Å": {"Hf–F": 1.94, "Ag–F": 2.02}, "neighbours": {"Ag1": "6 F (2 at 2.10, 2 at 2.11 and 2 at 2.42 Å) [AgF₆ octahedron, uneven bonds, angles 81 to 99°]", "Ag2": "8 F (4 at 2.02 to 2.15 and 4 at 2.62 to 2.77 Å) [distorted AgF₈ hexagonal bipyramid]", "Hf": "7 F at 1.94 to 2.12 Å [HfF₇ pentagonal bipyramid]", "F1": "2 Ag at 2.02 Å (180° apart)", "F2": "2 Hf at 2.12 Å (180° apart)", "F3": "1 Hf at 1.94 Å and 1 Ag at 2.42 Å (Hf–F–Ag 157°)", "F4, F5, F6 and F8": "1 Hf at 2.07 to 2.09 Å and 2 Ag (1 at 2.10 to 2.15 and 1 at 2.62 to 2.77 Å)", "F7": "1 Hf at 2.03 Å and 1 Ag at 2.13 Å (Hf–F–Ag 167°)"}, "shortest_distances_of_other_pairs_Å": {"Ag–Hf": 3.77, "Ag–Ag": 3.94}, "lowest_mixture_of_other_formulas": [{"formula": "HfF4", "space_group": "P4_2/m", "share_of_atoms": 0.526, "formation_energy_eV_per_atom": -4.076, "structure_is_by_analogy": true}, {"formula": "AgF2", "space_group": "Pbca", "share_of_atoms": 0.474, "formation_energy_eV_per_atom": -1.328, "structure_is_from": "the Materials Project"}], "energy_above_that_mixture_meV_per_atom": 25}, "measured": ["The calculation began from the structure of COD 1510004 (Müller, Zeitschrift für anorganische und allgemeine Chemie, 1987, doi:10.1002/zaac.19875531023).", "Measured on Hf2Ag3F14 (C2/m): volume 14.76 Å³/atom (diffraction)."], "notes_on_the_results": {"notes": ["The crystal's relaxation began in space group C2/m with 19 atoms in the primitive cell, and didn't keep that symmetry.", "Through its 6 F, Ag1 shares edges with 2 Ag, and corners with 6 Hf. Through its 8 F, Ag2 shares edges with 3 Ag and 3 Hf, and corners with 1 Ag and 1 Hf. Through its 7 F, Hf shares edges with 3 Ag, and corners with 4 Ag and 1 Hf.", "The HfF₄ in the mixture lies 6 meV per atom below a measured form, which is in space group C2/c (COD 1539700).", "Another structure of this formula, a measured one (COD 1510004) in space group C2/m, lies 1 meV per atom above the crystal, which counts as a tie, and its volume is about 2% larger.", "Without a U, the gap in r²SCAN of a compound with moments on an open d shell can be several times too narrow."]}, "run_times": {"relaxation_and_ground_state": ["r²SCAN single point, 2 runs (19 atoms): 14 s (75 k-points, light settings) and 18 s (32 k-points, spin-polarised) on 4 vCPUs (AMD EPYC).", "r²SCAN single point, 15 runs (spin-polarised): from 8 s (19 atoms, 96 k-points, light settings) to 68 s (38 atoms, 96 k-points) on 16 vCPUs (AMD EPYC), summing to 5.4 min.", "r²SCAN relaxation, 3 runs (spin-polarised): from 23 s (19 atoms, 75 k-points, 7 steps) to 3.4 min (38 atoms, 45 k-points, 11 steps) on 16 vCPUs (AMD EPYC), summing to 4.9 min.", "r²SCAN single point (19 atoms, 32 k-points, spin-polarised): 21 s on 4 vCPUs (AMD EPYC).", "r²SCAN single point (19 atoms, 128 k-points, spin-polarised): 16 s on 16 vCPUs (AMD EPYC).", "r²SCAN relaxation (19 atoms, 128 k-points, spin-polarised, 8 steps): 40 s on 16 vCPUs (AMD EPYC).", "r²SCAN single point with band energies, 4 runs (38 atoms, spin-polarised): from 26 s (16 k-points, bands at 15 k-points) to 93 s (96 k-points, bands at 81 k-points) on 16 vCPUs (AMD EPYC), summing to 3.6 min.", "r²SCAN+SOC single point with band energies (38 atoms, 16 k-points, bands at 15 k-points): 8.2 min on 16 vCPUs (AMD EPYC).", "Together these used 6.2 vCPU-hours."]}}